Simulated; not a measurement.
{"formula": "LiSrSmS3", "space_group": "C2/m", "property": "orbital make-up of the electronic states", "method": {"name": "r²SCAN, with Löwdin's projections of the states", "program": "our DFT code", "known_error": "In our tests on 61 crystals, our DFT code and VASP agreed within 0.05 eV on a centre and 1 point on a share nine times in ten, but another choice of orbitals often changes a share by 10 to 60% of itself, and typically moves a centre by 0.1 eV, or by 0.3 for an early metal's d and 0.7 for a metal's p."}, "notes": ["Our DFT code projects the states on free atoms' orbitals, made orthogonal by Löwdin's method, and our own script averages over energy, so counts and shares are approximate.", "A shell's centre is the mean energy of the middle 80% of its filled states, over all its element's atoms, and its marks are the means around their 10% and 90% points. Its count includes its share of the bonds, so a formally empty shell has one too.", "Energies are from the valence-band top, and states are counted down to −17 eV. A shell may have gaps between its marks, so its centre is a mean and needn't be a level. Weight in a distant band can pull a mark far out, and the centre too.", "The shares of the highest filled and the lowest empty state are means over any states that are degenerate with them. Those within 0.3 eV can differ, since a flatter band nearby can outweigh that state.", "The rest of the states lies in shells that aren't named, such as most elements' outer s, or in no orbital, as between the atoms. Most metals' empty p shells aren't projected on, so their neighbours' counts and shares take in part of that weight.", "The empty d shell of Sr is projected on for the shares, and not for the counts.", "The d shells of Sr and Sm are wide enough to take in part of the neighbours' states, so their weight in the filled states can be too high.", "The remaining notes are on the crystal's structure and ground state.", "Sm is calculated as trivalent, with its 4f electrons held in the core, so their moment and levels are left out. Its PAW file is pslibrary's, regenerated with an added f projector that was set by agreement with VASP.", "Sm's empty 4f level may really lie below the conduction band, and narrow the gap.", "The gap in r²SCAN is typically 20 to 30% too narrow, by our tests."], "structure": {"cell": {"a": 17.199, "b": 4.019, "c": 8.372, "beta": 104.28}, "sites": [["Li", "4i", -0.0022, 0, 0.7001], ["Sr", "4i", 0.3673, 0, 0.9347], ["Sm", "4i", 0.3342, 0, 0.4081], ["S", "2a", 0, 0, 0], ["S", "2d", 0, 0.5, 0.5], ["S", "4i", 0.1662, 0, 0.3565], ["S", "4i", 0.1757, 0, 0.8216]], "relaxed_in": "r²SCAN", "starting_structure": "a calculated one from the Open Quantum Materials Database"}, "values": {"filled_shells": {"Sm 5d": {"electrons_per_atom": 1.9, "centre_eV": null, "lower_mark_eV": null, "upper_mark_eV": -1.2}, "S 3p": {"electrons_per_atom": 5.1, "centre_eV": -1.61, "lower_mark_eV": -2.8, "upper_mark_eV": -0.4}}, "shares_within_0.3_eV_of_the_valence_band_top_percent": {"S 3p": 89, "Sr 4d": 6, "Sm 5d": 2, "the rest": 3}, "shares_within_0.3_eV_of_the_conduction_band_bottom_percent": {"Sm 5d": 60, "Sr 4d": 28, "S 3p": 7, "the rest": 6}, "shares_of_the_highest_filled_state_percent": {"S 3p": 92, "Sr 4d": 5, "Sm 5d": 1, "the rest": 2}, "shares_of_the_lowest_empty_state_percent": {"Sm 5d": 59, "Sr 4d": 31, "S 3p": 3, "the rest": 6}}, "ground_state": {"method": "r²SCAN", "program": "our DFT code", "energy_above_hull_meV_per_atom": 0, "magnetic_order_without_4f_moments": "none"}, "notes_on_the_results": {"notes": ["Part of Sm 5d lies far down, among the s bands, which pull its lower mark down to −11.4 eV, and can pull its centre too, which comes out at −3.14 eV, so neither is given as a value."]}, "run_times": {"this_property": ["Our DFT code, r²SCAN single point with density of states, 2 runs (12 atoms, 147 k-points, 1,372-point k-mesh for the density of states): 59 s each on 16 vCPUs (Intel Xeon).", "Of these, the runs added for the analysis of the shells (methods run: r²SCAN) used 16 vCPU-minutes.", "Of these, the runs added for the analysis of the band edges (methods run: r²SCAN) used 16 vCPU-minutes.", "A calculation may also rest on runs that weren't added for it."]}}